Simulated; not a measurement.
{"formula": "Sc2O3", "space_group": "Ia-3", "property": "point defect", "of": {"defect": "interstitial Fe"}, "method": {"name": "r²SCAN supercell at one k-point, searched from several starting structures in PBEsol, relaxed in VASP, given its energies by single points in our DFT code, corrected for its size, and set against HSE06's band edges, with VASP's changes of energy in a larger supercell of 160 atoms", "program": "VASP 6.6.1 for the supercells' structures, with our DFT code for their energies, our DFT code for the band edges and the permittivity, and pydefect 0.10.1 for the correction", "known_error": "Twenty-nine levels of Ti to Cu, nearly all in tetrahedral semiconductors, were 0.2 eV from measured ones on average, but both in gaps of over 3.5 eV were 0.8 too high; formation energies were 0.5 eV off for Schottky and Frenkel pairs, nearly all in halides, and a like calculation of neutral oxygen vacancies was 0.8 eV off; those tests had no larger supercell. All those tests but the oxygen vacancies' had VASP's energies for the supercells, and not our DFT code's. The cells weren't relaxed again in our DFT code, which would usually change the energies only slightly. A capture's relaxation and emission peak are more sensitive to that."}, "notes": ["The remaining notes are on the crystal's structure and ground state.", "The gap in r²SCAN is typically 20 to 30% too narrow, by our tests."], "caution": "The crystal's structure or ground state is in some doubt; see the notes after the results.", "structure": {"cell": {"a": 9.836}, "sites": [["Sc", "8a", 0, 0, 0], ["Sc", "24d", 0.2859, 0, 0.25], ["O", "48e", 0.0955, 0.1415, 0.6312]], "relaxed_in": "r²SCAN", "starting_structure": "a measured one from the Crystallography Open Database"}, "values": {"host_band_gap_eV": 5.7, "stable_charges": [4, 3, 2, 1, 0], "further_charges_may_be_stable": true, "transition_levels": [{"charges": "+4/+3", "above_valence_band_eV": 0.76, "below_conduction_band_eV": 4.94}, {"charges": "+3/+2", "above_valence_band_eV": 1.95, "below_conduction_band_eV": 3.75}, {"charges": "+2/+1", "above_valence_band_eV": 2.82, "below_conduction_band_eV": 2.87}, {"charges": "+1/0", "above_valence_band_eV": 4.76, "below_conduction_band_eV": 0.94}], "formation_energy_with_fermi_level_at_valence_band_top_eV": {"+4": -5.57, "+3": -4.82, "+2": -2.87, "+1": -0.05, "0": 4.71}, "formation_energy_with_fermi_level_in_mid_gap_eV": 2.8, "growth_for_these_energies": {"favours_the_defect": "most", "chemical_potentials_from_elements_at_0_K_eV": {"Fe": 0.0}, "in_equilibrium_with": ["elemental Fe"]}, "unpaired_electrons": {"+4": 2, "+3": 1, "+2": null, "+1": 3, "0": 2}, "capture_of_a_carrier": {"charge_before": 3, "captures": "electron", "zero_phonon_line_eV": 3.75, "relaxation_energy_eV": 0.81, "mean_phonon_energy_meV": 68, "huang_rhys_factor": 11.9, "classical_barrier_to_nonradiative_capture_eV": 2.67, "emission_peak_if_radiative_eV": 2.94, "emission_width_at_300_K_eV": 0.59}}, "ground_state": {"method": "r²SCAN", "program": "our DFT code", "energy_above_hull_meV_per_atom": 0, "magnetic_order": "none"}, "notes_on_the_results": {"notes": ["Charges from +4 to 0 were calculated, in a supercell of 80 atoms whose images lie 9.8 Å apart. There, at one mean-value k-point, away from Γ, VASP relaxed about 31 defect structures with PBEsol, and then, with r²SCAN, the best at each charge that the defect held. A relaxation stops, often at its first step in the second functional, once it is predicted to gain under 4 meV more in the first or 8 meV in the second, and that gain is counted. One that runs out of steps may have up to 50 meV left. The size correction (after Kumagai and Oba) uses a static permittivity of 15.6.", "Aligned by the mean electrostatic potential, HSE06's valence-band top lies 0.68 eV below r²SCAN's, and its conduction-band bottom 0.57 eV above r²SCAN's, whose gap is 4.45 eV with the supercell's settings. Unless it is said below, a deep level stays put while those edges move, so its depth changes by that edge's shift.", "The formation energies and levels are from single points in our DFT code with r²SCAN, at the same k-point, on the structures that VASP relaxed: the perfect cell's and the defect's at charges of +4, +3, +2, +1 and 0. The elements' energies are our DFT code's too, as the chemical potentials are. The structures, the spins, the orbitals that decide which states count, the changes in the larger supercell and the relaxation that follows a capture are VASP's. So are r²SCAN's own gap and band edges above.", "With r²SCAN, VASP also relaxed the states that are stable or nearly so in a larger supercell, of 160 atoms whose images lie 13.9 Å apart, and corrected them likewise. That changed their energies by +0.16 eV at +4, +0.08 eV at +3, +0.02 eV at +2, −0.01 eV at +1 and +0.01 eV at 0. The results include those changes, while the structures, the relaxation that follows a capture and any other state's energy are the first cell's. Counting from the valence-band top, the first cell alone gave (+4/+3) at 0.83 eV; (+3/+2) at 2.01 eV; (+2/+1) at 2.85 eV; (+1/0) at 4.74 eV.", "At a charge of +2, it has 6 O at 2.03 Å. At a charge of +1, with three unpaired electrons and 86% of the atoms' spin on one Fe, it has 6 O at 2.15 Å and 6 Sc at 2.60 Å. At a charge of +3, with one unpaired electron and 97% of the atoms' spin on one Fe, it has 6 O at 1.97 Å. At a charge of +4, with two unpaired electrons and 92% of the atoms' spin on one Fe, it has 6 O at 1.91 Å. At a charge of 0, with two unpaired electrons and 79% of the atoms' spin on one Fe, it has 6 O at 2.18 to 2.28 Å and 4 Sc at 2.35 to 2.48 Å.", "At a charge of +3 the defect can capture an electron from the conduction-band bottom, which frees 3.75 eV. The atoms then move, by 1.1 amu^½ Å in mass-weighted distance, and give 0.81 eV to phonons, so the emission peaks at 2.94 eV. Of that relaxation, 0.31 eV is the correction for the cell's size, mostly for the ions' polarisation beyond it. The motion and its forces are only those within the cell. By the forces that set off that motion, the phonons' mean energy is 68 meV, and so the Huang–Rhys factor is 12. That makes the band 0.55 eV wide at half its height in the cold, and 0.59 eV at 300 K. The two states' parabolas cross 2.7 eV up, which is the classical barrier to capture without light. Any error in HSE06's gap passes into these energies. Stiff modes rule the phonons' mean energy, so the Huang–Rhys factor is a lower bound. This isn't the light of a transition within Fe's own d or f shells, which wasn't calculated. In our tests in GaN, this method's emission peaks were 0.15 to 0.9 eV too low.", "Where Fe has a partly filled d or f shell, its levels are less sure, since r²SCAN misplaces such a shell. The spin isn't settled, since in the first supercell, with four unpaired electrons the charge of +2 lies only about 0.10 eV higher than with none. No run was made at a negative charge, since the search stops where PBEsol shows no level of the defect's own for more electrons, so such a state isn't ruled out.", "With the Fermi level less than 1.61 eV above the valence-band top its energy is below zero, so it would form until it had pushed the Fermi level back.", "The size correction reaches 2.2 eV in the first supercell, so the energy at a charge of +4 is less sure. No charge more positive than +4 was calculated, though it may reach one, so a level may be missing, and the formation energy too high. Only its likeliest places were calculated, so a lower one may have been missed. Only the nearest neighbours are listed, so longer bonds may be left out. HSE06 often makes so wide a gap too narrow, by a few tenths of an eV or, in the widest, by over 2 eV, so levels may lie further from one edge or both than is given, and one just inside the true gap may be missed. The edges' error also passes into the formation energies of charged states, and of those with a shallow or localised carrier.", "The highest spin of this Fe was run too, and in r²SCAN it lies higher than the state that is given, by 0.26 eV at +4, 0.26 eV at +3 and 0.10 eV at +2, in the first supercell. Another functional may put it lower.", "The remaining notes are on the crystal's structure and ground state.", "Only estimates put some other structures of this formula higher, so one may still be lower. They rest partly on a stored DFT result in ABINIT's r²SCAN, shifted by a fit to the scale of our DFT code's r²SCAN, and partly on a structure that a learned potential relaxed, and DFT didn't."]}, "run_times": {"this_property": ["Our DFT code, r²SCAN single point, 7 runs: from 9 s (40 atoms, 3×3×3 k-mesh) to 65 s (81 atoms, 1 k-point, spin-polarised, charged cell) on 4 vCPUs, summing to 5.2 min.", "Our DFT code, HSE06 single point with band energies (40 atoms, 3×3×3 k-mesh, bands at 3 k-points): 2.1 min on 16 vCPUs (AMD EPYC).", "Our DFT code, r²SCAN single point with band energies (40 atoms, 4×4×4 k-mesh, bands at 4 k-points): 6 s on 16 vCPUs (AMD EPYC).", "Our DFT code, r²SCAN DFPT Γ-point phonons, permittivity and Born charges with their ground state (40 atoms, 3×3×3 k-mesh, further k-points of its own for the field's response): 77 s on 16 vCPUs (AMD EPYC).", "pydefect, finite-size charge corrections, 40 runs: 2 to 4 s each on 4 vCPUs, summing to 1.7 min.", "Its runs, timed or not, include those on the perfect crystal, and any on an element, but not those behind its hull of competing phases."]}}